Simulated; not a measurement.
{"formula": "FeSi", "space_group": "P2_13", "property": "the band gap as a Kohn–Sham gap plus an explicit derivative discontinuity", "method": {"name": "the GLLB-SC potential, starting from the crystal as relaxed in r²SCAN", "program": "GPAW 26.7.0", "run_in": "GLLB-SC", "in_general": "Kuisma and colleagues' potential (2010) models exact exchange, and jumps when an electron is added. It runs self-consistently on the ground state's structure, in any antiferromagnetic order, without spin–orbit coupling. Against measured gaps (Tran and Blaha's list, 2017), at measured cells, ours err by 0.35 eV without bias for 29 common s–p semiconductors. They average 0.8 eV too high for 19 wide-gap insulators, and 0.9 too low for four copper(I) compounds. GPAW gives the levels and the discontinuity, and our own scripts find the band edges. Any check in JDFTx uses pseudopotentials from an atomic solver of our own, since it can't read GPAW's files.", "caveats": ["GLLB-SC is erratic for antiferromagnets. In our tests Fe₂O₃'s gap lay 2.8 eV over the measured one, and those of MnO, Cr₂O₃, CoO and NiO 0.3 to 1.3 under."]}, "notes": ["GLLB-SC is erratic for antiferromagnets. In our tests Fe₂O₃'s gap lay 2.8 eV over the measured one, and those of MnO, Cr₂O₃, CoO and NiO 0.3 to 1.3 under. Where a second program found a gap too, that differed from GPAW's by up to 0.9 eV."], "caution": "Some of these results are doubtful; see the notes after them.", "values": {"band_gap_in_GLLB-SC_in_eV": 0, "excess_of_the_least_direct_gap_over_the_band_gap_in_GLLB-SC_in_eV": null}, "structure": {"cell": {"a": 4.445}, "sites": [["Fe", "4a", 0.1109, 0.1109, 0.1109], ["Si", "4a", 0.4052, 0.4052, 0.4052]], "relaxed_in": "r²SCAN", "starting_structure": "a calculated one from the Materials Project"}, "notes_on_the_results": {"notes": ["Band gap in GLLB-SC, by GPAW, on the structure and in the magnetic order that r²SCAN gave: none, as the valence and conduction bands overlap, by at least 0.20 eV. It keeps the ground state's symmetry and order of moments, so a gapped state with the orbitals or the charges ordered otherwise would be missed. It began from free atoms with the ground state's moments, so a shell that has a choice of orbitals may have filled others than the ground state's.", "With no gap between the Kohn–Sham levels, there is no derivative discontinuity to add.", "Band gap in r²SCAN itself, by our DFT code in the ground state: none, as the valence and conduction bands overlap, by at least 0.46 eV.", "Moments within atomic spheres in GLLB-SC: Fe 2.86 μB (r²SCAN has 1.16 to 1.50), Si 0.05 to 0.17 μB (r²SCAN has 0.03)."], "on_the_method": {"caveats": ["Band gap in GLLB-SC, by GPAW, on the structure and in the magnetic order that r²SCAN gave: none, as the valence and conduction bands overlap, by at least 0.20 eV. It keeps the ground state's symmetry and order of moments, so a gapped state with the orbitals or the charges ordered otherwise would be missed. It began from free atoms with the ground state's moments, so a shell that has a choice of orbitals may have filled others than the ground state's."]}}, "run_times": {"this_calculation": ["GPAW, GLLB-SC ground state and band-edge search (16 atoms, 147 k-points, spin-polarised): 23 min on 16 vCPUs (AMD EPYC)."]}}